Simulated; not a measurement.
{"formula": "SmAuIn", "space_group": "P-62m", "property": "plasma frequency and Fermi velocity", "method": {"name": "r²SCAN", "program": "Our DFT code and BoltzTraP2 26.3.1", "known_error": "In our tests on 28 metals, its plasma frequencies missed the measured ones by 13% in the median and were mostly too high, most of all in the magnets Fe and FeSn, at 1.7 and 2.6 times the measured."}, "notes": ["BoltzTraP2 interpolated the bands from 108 irreducible k-points. The sums over the Fermi surface are at 300 K, without spin–orbit coupling. The plasma frequency is Drude's, unscreened. All electrons are taken to have one mean free path λ, which isn't calculated. Correlations that make electrons heavier are left out.", "The remaining notes are on the crystal's structure and ground state.", "Sm is calculated as trivalent, with its 4f electrons held in the core, so their moment and levels are left out. Its PAW file is pslibrary's, regenerated with an added f projector that was set by agreement with VASP.", "The ground state's values with spin–orbit coupling are our DFT code's without it, plus the changes that VASP finds in r²SCAN, since our DFT code can't add it with our PAW files that hold 4f electrons in the core."], "caution": "The crystal's structure or ground state is in some doubt; see the notes after the results.", "structure": {"cell": {"a": 7.743, "c": 4.096}, "sites": [["Sm", "3f", 0.408, 0, 0], ["Au", "1a", 0, 0, 0], ["Au", "2d", "1/3", "2/3", 0.5], ["In", "3g", 0.745, 0, 0.5]], "relaxed_in": "r²SCAN", "starting_structure": "a measured one from the Crystallography Open Database"}, "values": {"plasma_frequency_eV": 3.27, "rms_fermi_velocity_1e5_m_per_s": 4.85, "resistivity_times_mean_free_path_1e-16_ohm_m2": 23.1, "lowest_plasma_frequency_eV": 2.08, "highest_plasma_frequency_eV": 4.84, "resistivity_times_mean_free_path_along_best_axis_1e-16_ohm_m2": 10.9, "resistivity_times_mean_free_path_along_worst_axis_1e-16_ohm_m2": 51.9}, "ground_state": {"method": "r²SCAN", "program": "our DFT code", "energy_above_hull_meV_per_atom": 0, "magnetic_order_without_4f_moments": "none"}, "notes_on_the_results": {"notes": ["The plasma frequency is 2.08 eV in the ab plane and 4.84 along c, with a root mean square of 3.27. On their own k-mesh, these sums have 0.41 states per eV and atom at the Fermi level.", "The resistivity times λ is 51.9 × 10⁻¹⁶ Ω m² in the ab plane and 10.9 along c, with a harmonic mean of 23.1.", "The remaining notes are on the crystal's structure and ground state.", "Learned potentials relaxed some other structures of this formula and put them higher, and DFT didn't calculate them, so one may still be lower."]}, "run_times": {"this_property": ["Our DFT code, r²SCAN single point with band energies (9 atoms, 250 k-points, bands at 42 k-points): 22 s on 4 vCPUs (AMD EPYC).", "Our DFT code, r²SCAN single point with band energies, 2 runs (9 atoms, 250 k-points): 12 s (bands at 108 k-points) and 33 s (bands at 320 k-points) on 16 vCPUs.", "BoltzTraP2, band interpolation and Boltzmann transport, 2 runs (9 atoms, 6 bands): 5 s (108 irreducible k-points) and 7 s (42 irreducible k-points) on 4 vCPUs (AMD EPYC).", "Together these used 14 vCPU-minutes."]}}